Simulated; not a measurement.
{"subject": "Diffusion of one Y adatom on bare TiC(100)", "series": ["Adatoms on bare TiC(100), in which the adatom changes", "Y adatoms on bare faces of compounds and semiconductors, in which the substrate changes"], "substrate": "The cell has Ti₃₆C₃₆ and one adatom, in 9.17 × 9.17 Å at 90°, and is 22.0 Å high. The slab was cut from the bulk crystal, with 4 atomic layers. The lowest 2 are held at the bulk's places. Its lattice constants are r²SCAN+rVV10's. The clean slab was relaxed in each semilocal method, also from one random shake, which found nothing lower by over 0.02 eV.", "method": {"r²SCAN+rVV10": "Plane-wave PAW in the DFT code, with a cutoff of 450 eV (the middle of a smooth one), 4 × 4 k-points shifted off Γ, Gaussian smearing of 0.15 eV extrapolated to zero, and a dipole correction. Spin is collinear, with a free moment. Each site and saddle is converged to 0.03 eV/Å on DFT's own forces, and each saddle's DFT curvature along its path is negative or nearly zero, unless a doubt says otherwise. Forces had an SCF tolerance of 1e-6 eV an atom, which is looser than the default. Each energy had the default, and the program's search for lower electronic states.", "rev-vdW-DF2": "Converged in the same way in the same cell, with a cutoff of 420 eV. Its points began at r²SCAN+rVV10's, and it had no search of its own for other sites or paths.", "RPBE": "Converged in the same way in the same cell, with a cutoff of 420 eV. Its points began at r²SCAN+rVV10's, and it had no search of its own for other sites or paths.", "search": "The learned potential PET-MAD-S v1.6.0, corrected to this case's 13 r²SCAN+rVV10 points, proposed the structures. From 6 unlike places it found 2 sites and traced 2 paths between sites. Exchange with the surface's atoms isn't covered. Every energy here is DFT's, but which sites a saddle joins, and the stability of each point in other directions, rest on that corrected potential.", "left_out": "The energies have no zero-point or thermal part, and no spin–orbit coupling. The cell is neutral, and the surface has no defects but those named."}, "known_errors": ["Against 87 measured barriers on flat faces, mostly of metals, r²SCAN+rVV10's median error is 26% (0.08 eV), more often too high than too low, which misses our mark of 20%. Between cases that share an adatom or a substrate and differ by over 0.1 eV, it has the right order in 169 of 186 pairs, with a mean error of 47% of the mean difference. The measurements have errors too, and those of different laboratories sometimes differ severalfold. Only 9 of them aren't on metals (Ge(001), Si(001), TiO2(110), graphene), and there the median error is 31% (0.09 eV), or 26% in PBEsol.", "Against 26 measured adsorption energies of metal atoms, nearly all on metals, r²SCAN+rVV10's median error is 26% (0.53 eV; always guessing the measured median gives 15%), and it binds too strongly in 21. That misses our mark of 10%.", "A harder search from other starts, begun on another potential, was made for 19 random cases of this sort (4 slower ones, on the less symmetric faces above all, had not ended, and may do worse). It changed 1 of 18 barriers by over 0.03 eV (+0.12 eV), and 3 more had a value in only one of the searches. Rearranged structures are only met by chance, and it met one over 0.1 eV below the usual search's lowest in 4 of those cases. In one its lowest site was 0.1 eV (3%) lower.", "Thicker or wider slabs of this sort weren't tried with an adatom."], "meanings": "An adsorption energy is from the clean slab and the free atom, and is negative where the atom binds. A barrier for hopping is the highest saddle on the lowest route that was found from the adatom's lowest site to a copy of it, less that site's energy. A structure counts as rearranged, and not as a site, if an atom of the slab has left its place, or if the adatom lies over 2 Å below where it would touch the slab from above (by covalent radii).", "energies_eV": {"barrier for hopping, in the easiest direction": {"r²SCAN+rVV10": 0.222, "rev-vdW-DF2": 0.248, "RPBE": 0.238}, "adsorption energy": {"r²SCAN+rVV10": -3.744, "rev-vdW-DF2": -3.736, "RPBE": -3.06}}, "agreement_between_methods": ["The barrier for hopping spans 0.026 eV among these 3 methods, or 11% of their mean size.", "The adsorption energy spans 0.684 eV among these 3 methods, or 19% of their mean size.", "They agree on the sign of each energy that more than one of them gives."], "rates_per_second": {"about": "At 25, 100, 250 and 400 °C, for crossing one copy of that saddle from the site that its barrier counts from, by transition-state theory with no tunnelling or recrossing. Every method takes r²SCAN+rVV10's prefactors, which treat the adatom alone, on a held slab, as a quantum harmonic oscillator. The prefactors haven't been checked against measurements, and an error of 0.1 eV in a barrier changes a rate 49-fold at 25 °C and 5.6-fold at 400 °C.", "hopping, in the easiest direction": {"prefactor": "1.1e12, 1.1e12, 1.1e12, 1.1e12 (from vibrations of 1.2, 2.4 and 5.9 THz at the site, and 2.4 and 6.3 THz across the saddle)", "r²SCAN+rVV10": "2.0e8, 1.1e9, 8.1e9, 2.4e10", "rev-vdW-DF2": "7.1e7, 5.0e8, 4.5e9, 1.5e10", "RPBE": "1.0e8, 6.8e8, 5.6e9, 1.8e10", "fastest_over_slowest": "2.8, 2.2, 1.8, 1.6"}}, "routes_in_r²SCAN+rVV10": {"barrier for hopping, in the easiest direction": "Routes of this height span the whole plane. On the corrected potential one of them has 2 moves, of 2.2 and 2.1 Å, and advances by (0.0, -3.0) Å."}, "sites_and_saddles_in_r²SCAN+rVV10": {"lowest site": {"nearest_neighbours_A": "2 C at 2.38, 1 Ti at 2.78, 1 Ti at 2.80", "height_over_the_clean_slab's_outermost_atom_A": 2.09, "most_displaced_atom_of_the_slab": "C, by 0.24 Å", "adatom's_Bader_charge_e": 1.18, "adatom's_Hirshfeld_moment_muB": 0.75, "cell's_moment_muB": 1.14, "change_in_the_work_function_eV": -1.57, "atoms_around_the_adatom_A": "Y 0.00 0.00 0.00; C 0.02 -1.49 -1.85; C 0.02 1.50 -1.85; Ti -1.61 0.00 -2.26; Ti 1.65 0.00 -2.26; C -3.05 -1.53 -2.10; C -3.05 1.53 -2.10; C 3.09 -1.53 -2.10; C 3.09 1.53 -2.10; Ti -1.52 -3.06 -2.16; Ti -1.52 3.06 -2.16; Ti 1.56 -3.06 -2.16; Ti 1.56 3.06 -2.16"}, "saddle of the hop": {"energy_over_the_lowest_site_eV": 0.222, "nearest_neighbours_A": "1 C at 2.22, 1 Ti at 2.60", "height_over_the_clean_slab's_outermost_atom_A": 2.07, "most_displaced_atom_of_the_slab": "Ti, by 0.17 Å", "adatom's_Bader_charge_e": 1.26, "adatom's_Hirshfeld_moment_muB": 0.65, "cell's_moment_muB": 0.92, "change_in_the_work_function_eV": -1.6, "adatom's_rough_share_of_the_motion_along_the_path": 0.88, "atoms_around_the_adatom_A": "Y 0.00 0.00 0.00; C 0.79 0.79 -1.92; Ti -0.83 -0.83 -2.31; C 0.76 -2.25 -1.94; C -2.26 0.76 -1.94; Ti 2.33 -0.77 -2.19; Ti -0.77 2.33 -2.19; C -2.30 -2.30 -2.08; Ti 2.31 2.32 -2.16"}}, "clean_surface": {"work_function_eV": {"r²SCAN+rVV10": 4.51, "rev-vdW-DF2": 4.66, "RPBE": 4.27}, "top_layer's_d_band_centre_from_the_Fermi_level_eV": {"r²SCAN+rVV10": {"Ti": 1.91}}}, "free_atom": {"moment_muB": {"r²SCAN+rVV10": 1.0, "rev-vdW-DF2": 1.0, "RPBE": 1.0}}, "run_times": ["r²SCAN+rVV10 relaxation of a clean slab (72 atoms): 227 s on 16 vCPUs (AMD EPYC).", "search for sites and paths on the learned potential PET-MAD-S v1.6.0 (73 atoms): 53 s on 8 vCPUs (Intel Xeon).", "r²SCAN+rVV10 single points that steer the search in the DFT code, 3 runs (73 atoms): 17 to 22 s each on one H100.", "search for sites and paths on the learned potential PET-MAD-S v1.6.0, corrected to the DFT points so far, 2 runs (73 atoms): 188 to 336 s each on 8 vCPUs (AMD EPYC).", "r²SCAN+rVV10 points that settle a minimum, and its search for lower states, in the DFT code (73 atoms): 63 s on one H100.", "r²SCAN+rVV10 points that settle a saddle, and its search for lower states, in the DFT code (73 atoms): 52 s on one H100.", "r²SCAN+rVV10 single point of a clean slab, with the search for lower states, in the DFT code (72 atoms): 916 s on 16 vCPUs (Intel Xeon).", "r²SCAN+rVV10 states of a free atom in the DFT code (1 atoms): 132 s on 8 vCPUs (Intel Xeon).", "r²SCAN+rVV10 single points for the adatom's vibrations in the DFT code, 2 runs (73 atoms): 32 to 35 s each on one H100.", "rev-vdW-DF2 relaxation of a clean slab, 2 runs (72 atoms): 14 to 147 s each on 16 vCPUs (AMD EPYC).", "rev-vdW-DF2 single point of a clean slab, with the search for lower states, in the DFT code (72 atoms): 226 s on 16 vCPUs (Intel Xeon).", "rev-vdW-DF2 states of a free atom in the DFT code (1 atoms): 65 s on 8 vCPUs (Intel Xeon).", "rev-vdW-DF2 points that settle a minimum, and its search for lower states, in the DFT code (73 atoms): 33 s on one H100.", "rev-vdW-DF2 points that settle a saddle, and its search for lower states, in the DFT code (73 atoms): 38 s on one H100.", "RPBE relaxation of a clean slab, 2 runs (72 atoms): 15 to 129 s each on 16 vCPUs (AMD EPYC).", "RPBE single point of a clean slab, with the search for lower states, in the DFT code (72 atoms): 181 s on 16 vCPUs (Intel Xeon).", "RPBE states of a free atom in the DFT code (1 atoms): 20 s on 8 vCPUs (AMD EPYC).", "RPBE points that settle a minimum, and its search for lower states, in the DFT code (73 atoms): 35 s on one H100.", "RPBE points that settle a saddle, and its search for lower states, in the DFT code (73 atoms): 36 s on one H100."]}